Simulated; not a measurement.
{"material": "amorphous SiO₂/largely crystalline HfO₂ with an oxide layer of 50% Pr and 50% W", "family": "dipole layers between amorphous silica and largely crystalline hafnia", "design": {"dopant": "Pr", "codopant": "W", "share": 50}, "added_cations_1e14_per_cm2": {"Pr": 3.63, "W": 3.63}, "method": "Learned potentials made this structure. NEP89 quenched the two films, and PET-MAD relaxed them, and then, with every mass set to 25 u, melted the middle of the stack at 5000 K, held it at 3200 K for 4.5 ps, cooled it to 1400 K in 9 ps and then to 100 K, and relaxed it. r²SCAN in our DFT code at 500 eV (PAW, Γ point, dipole correction) then relaxed it for up to 12 steps, towards 0.12 eV/Å. Atoms tagged 0 stayed where the potentials put them, and those tagged 2 moved as one body. The undoped stacks' and crystalline oxides' values were calculated beforehand in our DFT code, with the same PAW files. A threshold shift is the vacuum step of a blank, which is the same stack with a layer of HfO₂, less this stack's. The learned potential is poor for open 4f shells, so it melted La in place of Pr, and only the DFT relaxation tells the two apart. There Pr is trivalent, with its 4f electrons held in the core, so their levels are left out of the gap.", "check_against_measurements": "This method missed its check: for six elements, differences between mean shifts were 0.32 V off, where 0.25 was allowed and predicting no change gives 0.44. That supports a large change's direction, and not its size. The other quantities are unchecked. No measured shift was compared for Pr. No measured shift was compared for W.", "limits": "There is no silicon channel, gate metal or fixed charge, and the layer was put at the interface by hand. The potentials have no explicit long-range electrostatics. PET-MAD's energies favour large dipoles more than r²SCAN's do, so it probably exaggerates differences between layers. The slab's free faces can set its gap. The melt's height is fixed by an assumed volume for each oxide, which the added thickness mostly repeats.", "note": "This is one small glass. Its step scatters from glass to glass by 0.6 to 1.2 V, depending on the layer, so only the mean of many is a prediction. A state's shares are as our DFT code divides it among the atoms, and another division would give other shares.", "caution": "Some of these results are doubtful; see the notes after them.", "zero_of_the_shifts": "The blank only adds HfO₂ to HfO₂, which should shift nothing, yet its vacuum step lies 0.26 ± 0.05 V from that of the stack with no layer, for an unknown cause. So the zero of these shifts is unsure by about that much, and those from the blank were mostly more negative than the measured ones.", "threshold_shift_of_all_cells_V": {"mean": -0.408, "standard_error": 0.081, "cells": 127, "mean_from_the_stack_with_no_layer": -0.145}, "r2SCAN": {"vacuum_step_hafnia_less_silica_eV": -2.087, "slab_gap_eV": 3.295, "highest_filled_state_shares": {"O": 0.95, "Si": 0.03, "Hf": 0.0, "W": 0.0, "Pr": 0.02}, "lowest_empty_state_shares": {"O": 0.39, "Si": 0.01, "Hf": 0.08, "W": 0.52, "Pr": 0.01}, "threshold_shift_V": 0.447, "largest_force_left_eV_per_angstrom": 0.12, "dopants": {"Pr": {"effective_coordination_number": 5.5, "oxygen_bond_angstrom": 2.429, "share_of_its_oxygens_on_Si": 0.27, "share_of_its_oxygens_on_Hf": 0.59}, "W": {"effective_coordination_number": 4.35, "oxygen_bond_angstrom": 1.822, "share_of_its_oxygens_on_Si": 0.11, "share_of_its_oxygens_on_Hf": 0.74}}, "Si_O_Si_bridges": 44, "oxygens_on_one_Si": 8, "O_O_bonds": 0}, "HSE06_on_that_structure": {"vacuum_step_hafnia_less_silica_eV": -2.239, "slab_gap_eV": 4.403}, "structure_from_the_learned_potentials": {"cell_angstrom": [10.5, 10.5, 30.0], "elements": "O O Si O Si O Si O O O O Si O Si O O Si O O O O O O Si O O O O Si O O O Si Si Si O O Si O O Si O Si O O Si Si O O Si O Si Si O Si Si O O O O O O O O O O O Si O O Si Si O O Hf Hf O O O Hf Hf O O O O Hf Hf O Hf O Hf Hf O O O O O O O Hf Hf O O O O O O O O O Hf Hf O O O Hf Hf O O Hf O Hf O O O O Hf O Hf Hf O Hf Hf O O O O O Hf O Hf O O O O W Pr O O O O O O O O O O W O Pr O O O O W Pr Pr O W O", "tags": "00001100111011010101000000110000100001011011001110101111010001100100101011122122111212212221211121221111211112211212122221222111222112221212122111111111111111111111111111", "positions_angstrom": [[2.664, 7.051, 7.446], [5.564, 3.476, 7.917], [6.219, 0.589, 6.947], [2.446, 10.055, 8.857], [5.628, 2.637, 11.229], [6.045, 1.282, 10.453], [6.163, 3.412, 6.416], [1.375, 8.033, 5.413], [5.918, 9.153, 18.978], [6.692, 6.889, 10.052], [0.017, 7.271, 12.305], [8.824, 4.387, 7.235], [5.25, 8.136, 11.99], [4.451, 8.708, 13.328], [7.292, 1.156, 8.059], [0.917, 5.616, 10.397], [5.41, 6.345, 5.923], [4.127, 7.249, 9.728], [6.736, 7.254, 5.614], [0.176, 10.487, 9.976], [0.376, 8.959, 7.664], [8.032, 5.595, 7.914], [9.531, 3.603, 8.475], [0.558, 3.048, 8.497], [3.46, 4.846, 8.495], [6.916, 9.828, 6.212], [4.962, 2.254, 12.644], [5.812, 9.382, 9.663], [0.179, 8.973, 6.066], [4.008, 6.889, 5.229], [3.392, 2.081, 8.517], [5.607, 4.732, 5.599], [0.656, 4.226, 11.182], [7.649, 8.38, 6.405], [3.836, 6.4, 8.373], [9.908, 4.815, 6.094], [5.872, 1.86, 5.95], [9.386, 0.293, 10.879], [5.21, 6.528, 7.522], [1.14, 8.137, 10.055], [8.479, 3.018, 11.714], [7.77, 8.082, 8.015], [5.474, 7.943, 10.367], [9.27, 6.981, 9.895], [9.162, 8.438, 5.767], [3.307, 0.58, 7.895], [7.942, 6.827, 9.008], [8.404, 2.322, 13.175], [9.528, 4.233, 11.561], [0.934, 4.253, 5.988], [8.812, 4.603, 14.512], [4.21, 3.451, 8.781], [6.806, 0.207, 9.529], [5.052, 10.287, 13.484], [0.996, 9.408, 9.094], [4.196, 1.21, 13.622], [0.987, 2.714, 5.367], [4.574, 3.474, 10.358], [1.383, 4.032, 7.518], [1.86, 5.415, 5.355], [4.829, 0.07, 7.643], [1.036, 3.082, 10.058], [9.014, 1.861, 10.727], [2.594, 0.757, 6.44], [7.766, 3.491, 6.435], [6.976, 3.524, 11.392], [0.278, 0.039, 5.56], [2.464, 6.873, 5.826], [4.905, 8.065, 14.772], [0.528, 1.597, 7.748], [0.175, 7.023, 10.712], [1.073, 1.298, 6.219], [1.047, 4.664, 16.203], [0.681, 8.748, 18.748], [9.279, 4.98, 20.579], [2.564, 8.664, 24.35], [1.093, 8.668, 22.957], [4.979, 10.418, 21.158], [9.064, 8.676, 22.75], [2.565, 1.663, 24.35], [1.028, 8.554, 20.668], [8.0, 0.345, 19.968], [10.363, 3.409, 21.154], [1.418, 10.416, 24.771], [3.376, 1.214, 18.683], [2.564, 5.161, 24.348], [10.481, 3.414, 23.234], [6.045, 1.645, 18.098], [7.818, 5.166, 24.334], [3.862, 6.913, 24.72], [5.227, 6.915, 23.244], [6.199, 3.479, 19.072], [3.861, 10.414, 24.725], [5.331, 2.769, 20.794], [7.348, 4.678, 17.707], [9.983, 1.456, 14.925], [9.064, 1.665, 22.752], [8.069, 3.385, 20.026], [1.096, 5.163, 22.951], [5.225, 10.415, 23.247], [3.405, 5.285, 20.47], [2.169, 2.17, 16.621], [10.188, 5.321, 18.784], [2.622, 7.25, 20.675], [3.81, 8.669, 22.764], [5.367, 7.216, 21.144], [2.548, 9.937, 20.266], [5.05, 5.049, 19.544], [2.64, 0.974, 13.456], [6.34, 8.666, 22.951], [5.228, 3.414, 23.244], [2.406, 9.914, 18.14], [8.387, 8.372, 18.328], [6.342, 1.663, 22.958], [10.228, 6.966, 21.102], [10.483, 6.915, 23.233], [4.298, 8.668, 20.336], [9.115, 6.918, 24.702], [6.672, 10.413, 24.769], [7.817, 8.666, 24.336], [9.068, 5.167, 22.749], [5.051, 8.638, 16.671], [1.417, 3.415, 24.771], [9.113, 10.418, 24.713], [3.814, 1.662, 22.764], [10.414, 10.309, 21.161], [9.934, 8.765, 16.961], [1.05, 10.162, 16.598], [7.819, 1.664, 24.34], [10.479, 10.418, 23.237], [3.862, 3.41, 24.72], [7.184, 0.025, 18.125], [9.484, 1.588, 20.51], [6.342, 5.166, 22.95], [6.673, 3.418, 24.765], [1.42, 6.912, 24.766], [2.399, 5.53, 18.538], [9.112, 3.416, 24.705], [3.716, 1.676, 20.668], [3.814, 5.161, 22.764], [0.135, 1.524, 16.999], [1.096, 1.666, 22.955], [6.674, 6.917, 24.764], [4.517, 3.462, 17.475], [3.9, 10.368, 16.688], [8.731, 2.883, 15.054], [7.895, 10.364, 14.291], [6.63, 9.747, 16.295], [2.863, 8.603, 13.228], [7.805, 6.264, 19.736], [1.126, 7.34, 16.609], [9.415, 3.112, 16.751], [9.21, 6.598, 16.707], [9.548, 10.316, 12.411], [1.299, 4.29, 12.651], [4.483, 1.867, 15.134], [3.616, 8.358, 18.266], [0.968, 5.783, 17.533], [9.552, 8.929, 15.001], [0.256, 5.781, 13.99], [7.228, 2.068, 15.439], [6.287, 7.035, 17.155], [8.123, 10.058, 10.188], [2.749, 3.434, 20.659], [7.789, 6.403, 17.845], [7.682, 8.491, 20.7], [1.044, 9.87, 13.675], [0.214, 1.544, 18.964], [3.914, 1.919, 16.89], [9.049, 0.177, 17.193]]}, "structure_after_r2SCAN": {"cell_angstrom": [10.5, 10.5, 30.0], "elements": "O O Si O Si O Si O O O O Si O Si O O Si O O O O O O Si O O O O Si O O O Si Si Si O O Si O O Si O Si O O Si Si O O Si O Si Si O Si Si O O O O O O O O O O O Si O O Si Si O O Hf Hf O O O Hf Hf O O O O Hf Hf O Hf O Hf Hf O O O O O O O Hf Hf O O O O O O O O O Hf Hf O O O Hf Hf O O Hf O Hf O O O O Hf O Hf Hf O Hf Hf O O O O O Hf O Hf O O O O W Pr O O O O O O O O O O W O Pr O O O O W Pr Pr O W O", "tags": "00001100111011010101000000110000100001011011001110101111010001100100101011122122111212212221211121221111211112211212122221222111222112221212122111111111111111111111111111", "positions_angstrom": [[2.664, 7.051, 7.446], [5.564, 3.476, 7.917], [6.219, 0.589, 6.947], [2.446, 10.055, 8.857], [5.685, 2.589, 11.189], [6.094, 1.243, 10.405], [6.163, 3.412, 6.416], [1.375, 8.033, 5.413], [6.518, 8.811, 18.734], [6.732, 6.82, 10.004], [0.184, 7.258, 12.234], [8.824, 4.387, 7.235], [5.391, 7.962, 11.925], [4.625, 8.496, 13.261], [7.292, 1.156, 8.059], [0.95, 5.574, 10.299], [5.41, 6.345, 5.923], [4.141, 7.236, 9.722], [6.736, 7.254, 5.614], [0.236, 10.462, 9.983], [0.376, 8.959, 7.664], [8.032, 5.595, 7.914], [9.531, 3.603, 8.475], [0.558, 3.048, 8.497], [3.46, 4.846, 8.495], [6.916, 9.828, 6.212], [4.988, 2.122, 12.552], [5.833, 9.337, 9.636], [0.179, 8.973, 6.066], [4.008, 6.889, 5.229], [3.392, 2.081, 8.517], [5.607, 4.732, 5.599], [0.709, 4.212, 11.15], [7.649, 8.38, 6.405], [3.836, 6.4, 8.373], [9.908, 4.815, 6.094], [5.872, 1.86, 5.95], [9.384, 0.234, 10.795], [5.21, 6.528, 7.522], [1.216, 8.116, 10.024], [8.564, 2.966, 11.696], [7.77, 8.082, 8.015], [5.531, 7.879, 10.311], [9.322, 7.0, 9.863], [9.162, 8.438, 5.767], [3.307, 0.58, 7.895], [7.985, 6.823, 8.987], [8.658, 2.277, 13.168], [9.584, 4.183, 11.481], [0.934, 4.253, 5.988], [9.303, 4.525, 14.481], [4.21, 3.451, 8.781], [6.824, 0.163, 9.478], [5.173, 10.077, 13.36], [1.02, 9.385, 9.071], [4.386, 1.007, 13.542], [0.987, 2.714, 5.367], [4.641, 3.463, 10.342], [1.383, 4.032, 7.518], [1.86, 5.415, 5.355], [4.829, 0.07, 7.643], [1.073, 3.045, 10.042], [9.02, 1.798, 10.685], [2.594, 0.757, 6.44], [7.766, 3.491, 6.435], [7.038, 3.439, 11.458], [0.278, 0.039, 5.56], [2.464, 6.873, 5.826], [5.162, 7.818, 14.653], [0.528, 1.597, 7.748], [0.243, 6.982, 10.645], [1.073, 1.298, 6.219], [1.827, 4.401, 15.888], [1.277, 8.445, 18.511], [10.041, 4.639, 20.242], [3.306, 8.309, 24.051], [1.835, 8.312, 22.657], [5.704, 10.089, 20.874], [9.806, 8.32, 22.45], [3.307, 1.307, 24.05], [1.709, 8.193, 20.394], [8.685, -0.022, 19.708], [11.087, 3.051, 20.839], [2.16, 10.061, 24.471], [3.935, 0.955, 18.524], [3.306, 4.805, 24.048], [11.223, 3.059, 22.935], [6.578, 1.284, 18.008], [8.56, 4.811, 24.035], [4.604, 6.558, 24.42], [5.969, 6.56, 22.945], [6.925, 3.186, 18.788], [4.603, 10.058, 24.426], [6.114, 2.523, 20.597], [7.996, 4.404, 17.383], [10.425, 1.286, 14.683], [9.806, 1.31, 22.453], [8.822, 3.055, 19.665], [1.838, 4.808, 22.652], [5.967, 10.06, 22.947], [4.188, 4.967, 20.188], [2.775, 1.943, 16.508], [11.017, 5.002, 18.453], [3.32, 6.888, 20.414], [4.552, 8.314, 22.464], [6.096, 6.902, 20.852], [3.207, 9.578, 20.065], [5.866, 4.769, 19.305], [2.821, 0.808, 13.513], [7.082, 8.311, 22.651], [5.97, 3.059, 22.944], [2.956, 9.7, 17.952], [8.945, 8.122, 18.043], [7.084, 1.308, 22.658], [10.955, 6.579, 20.814], [11.225, 6.56, 22.933], [4.943, 8.344, 20.077], [9.857, 6.563, 24.403], [7.414, 10.058, 24.469], [8.559, 8.311, 24.036], [9.81, 4.812, 22.45], [5.546, 8.353, 16.492], [2.159, 3.06, 24.471], [9.855, 10.062, 24.413], [4.556, 1.306, 22.464], [11.122, 9.971, 20.877], [10.54, 8.512, 16.727], [1.634, 9.879, 16.385], [8.561, 1.309, 24.04], [11.221, 10.062, 22.938], [4.604, 3.055, 24.42], [7.778, -0.31, 17.91], [10.194, 1.222, 20.2], [7.084, 4.811, 22.65], [7.415, 3.063, 24.466], [2.162, 6.557, 24.466], [3.31, 5.205, 18.221], [9.854, 3.061, 24.406], [4.533, 1.389, 20.403], [4.556, 4.806, 22.464], [0.786, 1.259, 16.65], [1.838, 1.311, 22.655], [7.416, 6.562, 24.464], [5.224, 3.196, 17.286], [4.48, 10.139, 16.55], [9.252, 2.81, 14.976], [8.445, 10.308, 14.343], [7.119, 9.477, 16.09], [3.039, 8.29, 13.189], [8.589, 5.957, 19.406], [1.688, 7.011, 16.373], [10.176, 2.93, 16.573], [9.678, 6.43, 16.334], [9.56, 10.188, 12.291], [1.4, 4.307, 12.585], [4.965, 1.63, 14.986], [4.148, 8.093, 18.045], [1.831, 5.442, 17.275], [10.211, 8.692, 14.762], [0.658, 5.906, 14.012], [7.797, 2.014, 15.558], [6.805, 6.736, 16.891], [8.167, 9.998, 10.057], [3.532, 3.134, 20.388], [8.352, 6.149, 17.518], [8.328, 8.129, 20.418], [1.262, 9.679, 13.181], [0.876, 1.09, 18.624], [4.531, 1.663, 16.758], [9.575, -0.09, 16.845]]}, "notes_on_the_results": {"known_limit": "Where our DFT code holds a lanthanide's 4f shell in the core, it uses pslibrary's PAW files with an added f projector. That projector was set by agreement with VASP, so a repeat in VASP isn't wholly independent. "}, "run_times": ["melt and quench of 2 cells with the learned potential PET-MAD, 64 runs (170 atoms): 2,576 to 5,684 s each on 4 vCPUs (AMD EPYC, Intel Xeon).", "r²SCAN relaxation in our DFT code, 128 runs (170 atoms): 158 to 1,750 s each on 16 vCPUs (AMD EPYC, Intel Xeon).", "HSE06 single point in our DFT code, 4 runs (170 atoms): 580 to 999 s each on 16 vCPUs (AMD EPYC, Intel Xeon)."]}